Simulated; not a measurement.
{"material": "amorphous SiO₂/largely crystalline HfO₂ with an oxide layer of 75% Ca and 25% Sn", "family": "dipole layers between amorphous silica and largely crystalline hafnia", "design": {"dopant": "Sn", "codopant": "Ca", "share": 75}, "added_cations_1e14_per_cm2": {"Ca": 5.44, "Sn": 1.81}, "method": "Learned potentials made this structure. NEP89 quenched the two films, and PET-MAD relaxed them, and then, with every mass set to 25 u, melted the middle of the stack at 5000 K, held it at 3200 K for 4.5 ps, cooled it to 1400 K in 9 ps and then to 100 K, and relaxed it. r²SCAN at 500 eV (PAW, Γ point, dipole correction) then relaxed it for up to 12 steps, towards 0.12 eV/Å. Atoms tagged 0 stayed where the potentials put them, and those tagged 2 moved as one body. The undoped stacks' and crystalline oxides' values were calculated beforehand in the DFT code, with the same PAW files. A threshold shift is the vacuum step of a blank, which is the same stack with a layer of HfO₂, less this stack's.", "check_against_measurements": "This method missed its check: for six elements, differences between mean shifts were 0.32 V off, where 0.25 was allowed and predicting no change gives 0.44. That supports a large change's direction, and not its size. The other quantities are unchecked. No measured shift was compared for Ca. No measured shift was compared for Sn.", "limits": "There is no silicon channel, gate metal or fixed charge, and the layer was put at the interface by hand. The potentials have no explicit long-range electrostatics. PET-MAD's energies favour large dipoles more than r²SCAN's do, so it probably exaggerates differences between layers. The slab's free faces can set its gap. The melt's height is fixed by an assumed volume for each oxide, which the added thickness mostly repeats.", "note": "This is one small glass. Its step scatters from glass to glass by 0.6 to 1.2 V, depending on the layer, so only the mean of many is a prediction. A state's shares are as the DFT code divides it among the atoms, and another division would give other shares.", "zero_of_the_shifts": "The blank only adds HfO₂ to HfO₂, which should shift nothing, yet its vacuum step lies 0.26 ± 0.05 V from that of the stack with no layer, for an unknown cause. So the zero of these shifts is unsure by about that much, and those from the blank were mostly more negative than the measured ones.", "threshold_shift_of_all_cells_V": {"mean": -0.666, "standard_error": 0.08, "cells": 123, "mean_from_the_stack_with_no_layer": -0.394}, "r2SCAN": {"vacuum_step_hafnia_less_silica_eV": -1.103, "slab_gap_eV": 3.92, "highest_filled_state_shares": {"Si": 0.0, "O": 0.95, "Hf": 0.05, "Ca": 0.0, "Sn": 0.0}, "lowest_empty_state_shares": {"Si": 0.05, "O": 0.57, "Hf": 0.06, "Ca": 0.03, "Sn": 0.29}, "threshold_shift_V": -1.039, "largest_force_left_eV_per_angstrom": 0.102, "dopants": {"Ca": {"effective_coordination_number": 5.1, "oxygen_bond_angstrom": 2.349, "share_of_its_oxygens_on_Si": 0.7, "share_of_its_oxygens_on_Hf": 0.5}, "Sn": {"effective_coordination_number": 5.73, "oxygen_bond_angstrom": 2.077, "share_of_its_oxygens_on_Si": 0.42, "share_of_its_oxygens_on_Hf": 0.5}}, "Si_O_Si_bridges": 36, "oxygens_on_one_Si": 24, "O_O_bonds": 0}, "structure_from_the_learned_potentials": {"cell_angstrom": [10.5, 10.5, 29.0], "elements": "Si Si O O O Si O Si Si O O Si O O Si O O O O O O Si O O Si Si Si Si O O O Si O O O O Si O Si O O O O O Si O O O Si O O Si O Si O O Si O O O Si O Si O O O O O Si O Si O Hf O Hf O O O O O O O O O Hf Hf Hf Hf O O O O O O O Hf Hf Hf O O O O O Hf Hf O O O O Hf O Hf O O O Hf O Hf Hf O Hf O O Hf O O O O Hf Hf Hf O Hf O O O O O Hf O Hf O O O O O O Ca O O Ca Ca O Sn O O O Sn Ca Ca Ca O", "tags": "110100111011100001001011010000100110001000000011011111000101111100111011111111111121212121222112112221222221222212122122121212212121112121111222111111111111111111", "positions_angstrom": [[10.488, 6.043, 13.586], [5.663, 7.46, 9.584], [6.332, 1.3, 5.281], [0.609, 1.453, 15.403], [5.314, 8.679, 8.489], [4.929, 1.329, 6.135], [2.8, 2.47, 10.571], [7.52, 3.277, 10.431], [10.356, 0.529, 14.304], [9.841, 3.925, 7.008], [8.691, 9.209, 11.715], [5.019, 1.725, 13.906], [10.395, 6.224, 15.242], [1.359, 10.039, 5.528], [8.41, 9.022, 7.475], [3.289, 8.158, 5.708], [5.456, 6.79, 6.504], [9.331, 4.881, 13.446], [3.045, 9.826, 7.721], [9.927, 9.384, 7.046], [4.368, 6.559, 10.099], [8.284, 3.799, 7.47], [0.262, 0.587, 11.101], [9.69, 1.671, 13.28], [10.483, 0.13, 6.173], [0.757, 6.183, 16.628], [7.74, 1.018, 6.056], [6.879, 6.454, 7.199], [4.402, 2.863, 6.215], [0.426, 1.409, 7.043], [7.306, 4.341, 11.598], [3.821, 6.833, 6.487], [3.861, 0.31, 5.445], [0.489, 3.227, 11.538], [0.953, 10.162, 13.471], [8.003, 7.577, 6.87], [0.567, 2.962, 7.434], [3.082, 6.84, 7.966], [10.013, 1.919, 11.663], [7.867, 2.301, 7.042], [8.279, 9.181, 9.067], [9.19, 0.723, 5.302], [6.716, 6.516, 8.818], [3.444, 5.372, 5.861], [4.472, 10.071, 8.494], [1.948, 3.514, 6.86], [3.456, 1.592, 14.384], [4.38, 0.202, 10.011], [2.856, 9.693, 6.09], [4.406, 7.471, 13.173], [6.071, 2.499, 10.222], [3.314, 5.71, 9.126], [6.484, 8.123, 10.802], [7.143, 3.602, 16.9], [8.104, 3.951, 9.062], [0.556, 2.949, 9.052], [3.469, 4.04, 6.81], [4.978, 6.402, 15.636], [7.447, 10.14, 6.837], [9.303, 10.028, 14.986], [5.55, 1.092, 10.814], [8.611, 2.178, 10.923], [5.46, 7.136, 14.257], [0.384, 4.692, 17.247], [3.98, 4.497, 8.315], [5.157, 0.792, 7.668], [2.123, 5.062, 10.047], [7.121, 1.992, 17.404], [1.568, 3.398, 10.294], [7.414, 4.981, 6.774], [7.609, 9.289, 10.53], [2.324, 6.335, 16.455], [5.894, 7.773, 17.014], [8.976, 0.615, 19.067], [7.88, 5.996, 19.61], [9.843, 5.505, 19.679], [6.23, 8.371, 15.042], [7.432, 7.003, 18.007], [0.13, 7.368, 17.547], [1.914, 8.675, 11.192], [5.677, 4.104, 16.599], [5.948, 2.758, 20.102], [2.421, 9.669, 23.71], [4.485, 6.685, 18.112], [2.419, 2.984, 22.185], [3.882, 5.06, 16.779], [5.918, 8.233, 22.19], [7.829, 2.238, 19.404], [4.169, 6.83, 21.704], [3.92, 4.122, 18.644], [9.42, 9.665, 23.715], [7.669, 9.352, 21.898], [2.418, 1.608, 23.657], [0.651, 9.566, 18.862], [2.248, 2.908, 20.137], [4.171, 0.319, 23.282], [2.463, 1.899, 16.161], [0.718, 4.101, 19.162], [2.419, 6.859, 23.66], [0.669, 9.352, 21.894], [0.672, 6.831, 21.703], [7.151, 9.505, 17.27], [0.669, 4.102, 21.892], [5.919, 2.985, 22.185], [7.67, 0.318, 23.283], [2.417, 4.417, 23.711], [7.668, 6.832, 21.704], [2.582, 8.108, 20.065], [4.168, 1.581, 21.701], [7.67, 5.568, 23.283], [0.672, 1.58, 21.699], [9.42, 2.984, 22.184], [9.265, 8.002, 20.084], [5.921, 4.413, 23.714], [5.53, 0.423, 19.162], [4.169, 5.568, 23.286], [7.671, 1.58, 21.7], [5.791, 0.446, 16.943], [0.67, 5.568, 23.282], [9.42, 6.855, 23.658], [0.765, 0.879, 19.541], [4.17, 4.103, 21.897], [5.675, 8.323, 20.089], [9.42, 8.234, 22.189], [2.843, 0.435, 19.652], [4.172, 9.355, 21.893], [9.419, 1.604, 23.653], [1.112, 2.066, 17.986], [2.42, 8.235, 22.188], [4.114, 2.128, 19.41], [0.67, 0.319, 23.281], [4.509, 9.271, 17.376], [4.093, 9.363, 19.365], [1.937, 5.69, 19.484], [5.919, 9.662, 23.719], [10.034, 7.489, 12.979], [9.42, 4.415, 23.712], [4.045, 1.592, 17.376], [7.334, 4.428, 13.577], [1.41, 5.552, 13.158], [4.154, 5.805, 19.819], [5.92, 1.603, 23.652], [7.67, 4.103, 21.895], [5.917, 6.854, 23.66], [7.843, 4.114, 18.33], [2.596, 3.747, 15.932], [6.779, 6.298, 13.714], [2.784, 6.753, 12.007], [6.847, 0.163, 10.715], [5.829, 0.818, 14.985], [10.278, 3.659, 15.229], [8.12, 8.459, 13.858], [8.04, 3.772, 15.554], [0.659, 7.403, 19.508], [5.767, 3.148, 13.74], [6.038, 5.441, 20.116], [4.95, 1.09, 12.333], [0.197, 9.135, 11.89], [9.562, 9.501, 17.217], [7.538, 9.438, 19.549], [2.611, 0.561, 11.719], [9.656, 2.891, 20.049]]}, "structure_after_r2SCAN": {"cell_angstrom": [10.5, 10.5, 29.0], "elements": "Si Si O O O Si O Si Si O O Si O O Si O O O O O O Si O O Si Si Si Si O O O Si O O O O Si O Si O O O O O Si O O O Si O O Si O Si O O Si O O O Si O Si O O O O O Si O Si O Hf O Hf O O O O O O O O O Hf Hf Hf Hf O O O O O O O Hf Hf Hf O O O O O Hf Hf O O O O Hf O Hf O O O Hf O Hf Hf O Hf O O Hf O O O O Hf Hf Hf O Hf O O O O O Hf O Hf O O O O O O Ca O O Ca Ca O Sn O O O Sn Ca Ca Ca O", "tags": "110100111011100001001011010000100110001000000011011111000101111100111011111111111121212121222112112221222221222212122122121212212121112121111222111111111111111111", "positions_angstrom": [[10.489, 6.253, 13.414], [5.682, 7.476, 9.596], [6.332, 1.3, 5.281], [0.651, 1.603, 15.357], [5.314, 8.679, 8.489], [4.929, 1.329, 6.135], [2.76, 2.578, 10.626], [7.433, 3.423, 10.434], [10.399, 0.696, 14.24], [9.841, 3.925, 7.008], [8.645, 9.413, 11.726], [4.97, 2.038, 13.752], [10.216, 6.839, 14.983], [1.359, 10.039, 5.528], [8.41, 9.022, 7.475], [3.289, 8.158, 5.708], [5.456, 6.79, 6.504], [9.306, 5.117, 13.348], [3.045, 9.826, 7.721], [9.927, 9.384, 7.046], [4.378, 6.577, 10.103], [8.284, 3.799, 7.47], [0.173, 0.819, 11.031], [9.75, 1.898, 13.294], [10.483, 0.13, 6.173], [0.59, 6.706, 16.38], [7.74, 1.018, 6.056], [6.879, 6.454, 7.199], [4.402, 2.863, 6.215], [0.426, 1.409, 7.043], [7.205, 4.621, 11.462], [3.821, 6.833, 6.487], [3.861, 0.31, 5.445], [0.406, 3.442, 11.487], [0.927, 10.301, 13.354], [8.003, 7.577, 6.87], [0.567, 2.962, 7.434], [3.082, 6.84, 7.966], [9.953, 2.129, 11.666], [7.867, 2.301, 7.042], [8.279, 9.181, 9.067], [9.19, 0.723, 5.302], [6.716, 6.516, 8.818], [3.444, 5.372, 5.861], [4.472, 10.071, 8.494], [1.948, 3.514, 6.86], [3.4, 1.958, 14.221], [4.34, 0.268, 9.983], [2.856, 9.693, 6.09], [4.417, 7.941, 12.918], [6.015, 2.621, 10.179], [3.329, 5.723, 9.128], [6.5, 8.175, 10.792], [7.039, 4.139, 16.744], [8.104, 3.951, 9.062], [0.556, 2.949, 9.052], [3.469, 4.04, 6.81], [4.793, 6.972, 15.404], [7.447, 10.14, 6.837], [9.315, 10.226, 14.906], [5.522, 1.189, 10.733], [8.469, 2.369, 11.102], [5.443, 7.584, 14.035], [0.216, 5.222, 17.002], [3.98, 4.497, 8.315], [5.157, 0.792, 7.668], [2.092, 5.13, 10.012], [6.99, 2.548, 17.284], [1.532, 3.491, 10.285], [7.414, 4.981, 6.774], [7.583, 9.374, 10.518], [2.163, 6.818, 16.202], [5.794, 8.305, 16.789], [8.879, 1.187, 18.914], [7.785, 6.57, 19.39], [9.756, 6.086, 19.465], [6.322, 8.745, 14.818], [7.327, 7.494, 17.747], [0.018, 7.893, 17.335], [1.903, 8.926, 11.049], [5.605, 4.694, 16.373], [5.846, 3.335, 19.914], [2.319, 10.244, 23.513], [4.369, 7.222, 17.874], [2.317, 3.559, 21.988], [3.75, 5.598, 16.553], [5.816, 8.808, 21.993], [7.736, 2.814, 19.25], [4.067, 7.405, 21.507], [3.825, 4.683, 18.444], [9.318, 10.24, 23.518], [7.566, 9.927, 21.7], [2.316, 2.183, 23.46], [0.58, 10.123, 18.678], [2.14, 3.491, 19.939], [4.069, 0.894, 23.085], [2.448, 2.334, 16.004], [0.617, 4.658, 18.937], [2.317, 7.434, 23.463], [0.567, 9.927, 21.697], [0.57, 7.406, 21.506], [7.048, 10.024, 17.14], [0.567, 4.677, 21.695], [5.817, 3.56, 21.988], [7.568, 0.893, 23.086], [2.315, 4.992, 23.514], [7.565, 7.407, 21.507], [2.49, 8.658, 19.869], [4.066, 2.156, 21.504], [7.568, 6.143, 23.086], [0.57, 2.155, 21.502], [9.317, 3.559, 21.987], [9.152, 8.582, 19.858], [5.818, 4.988, 23.517], [5.431, 0.964, 19.038], [4.067, 6.143, 23.088], [7.568, 2.155, 21.503], [5.722, 0.973, 16.831], [0.568, 6.143, 23.085], [9.318, 7.43, 23.46], [0.662, 1.443, 19.349], [4.068, 4.678, 21.7], [5.563, 8.86, 19.886], [9.317, 8.809, 21.992], [2.735, 1.012, 19.458], [4.07, 9.93, 21.696], [9.317, 2.179, 23.456], [0.991, 2.648, 17.792], [2.318, 8.81, 21.99], [4.011, 2.71, 19.244], [0.568, 0.894, 23.084], [4.419, 9.822, 17.193], [3.986, 9.932, 19.18], [1.833, 6.258, 19.239], [5.817, 10.237, 23.522], [10.124, 7.572, 12.538], [9.318, 4.99, 23.515], [3.99, 2.131, 17.232], [7.264, 4.732, 13.437], [1.442, 5.699, 13.24], [4.07, 6.387, 19.607], [5.818, 2.178, 23.455], [7.568, 4.678, 21.698], [5.814, 7.429, 23.463], [7.744, 4.676, 18.155], [2.507, 4.184, 15.753], [6.688, 6.584, 13.583], [2.717, 7.007, 11.982], [6.805, 0.254, 10.551], [5.774, 1.208, 14.882], [10.219, 3.874, 15.146], [8.386, 8.422, 13.929], [7.976, 4.164, 15.417], [0.558, 7.948, 19.303], [5.693, 3.468, 13.559], [5.945, 6.019, 19.908], [4.962, 1.25, 12.265], [0.162, 9.368, 11.7], [9.434, 9.972, 17.133], [7.401, 10.043, 19.404], [2.638, 0.67, 11.738], [9.565, 3.482, 19.855]]}, "run_times": ["melt and quench of 2 cells with the learned potential PET-MAD, 64 runs (162 atoms): 1,901 to 6,134 s each on 4 vCPUs (AMD EPYC, Intel Xeon).", "r²SCAN relaxation, 128 runs (162 atoms): 123 to 1,045 s each on 16 vCPUs (AMD EPYC, Intel Xeon).", "HSE06 single point, 4 runs (162 atoms): 644 to 1,051 s each on 16 vCPUs (Intel Xeon)."]}